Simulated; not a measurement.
{"formula": "YPd6Sn", "space_group": "P4/mmm", "property": "electric field gradients and quadrupole couplings", "method": {"name": "r²SCAN", "program": "our DFT code", "known_error": "In our tests on 74 crystals, 83 quadrupole couplings of various elements lay typically 10% from the measured ones, and within 25% four times in five, though small ones can be far off."}, "notes": ["The gradients are for atoms at rest. Vzz is the tensor's principal value of largest size. A coupling is the size of eQVzz/h, for the isotope's tabulated quadrupole moment Q (Stone, IAEA, INDC(NDS)-0833, 2021). A site's number counts its element's sites in the structure's order.", "Spin–orbit coupling is left out, which can move the gradients at and beside Sn. In our tests it moved some heavy elements' by next to nothing, and Bi's in Bi₂Se₃ by over half."], "caution": "Some of these results are doubtful; see the notes after them.", "structure": {"cell": {"a": 4.069, "c": 8.025}, "sites": [["Y", "1a", 0, 0, 0], ["Pd", "1c", 0.5, 0.5, 0], ["Pd", "1d", 0.5, 0.5, 0.5], ["Pd", "4i", 0, 0.5, 0.2595], ["Sn", "1b", 0, 0, 0.5]], "relaxed_in": "r²SCAN", "starting_structure": "a calculated one from the Alexandria database"}, "values": {"sites": {"Y": {"Vzz_1e21_V_per_m2": 0.73, "asymmetry": 0.0}, "Pd1": {"Vzz_1e21_V_per_m2": -11.3, "asymmetry": 0.0, "Vzz_axis": "along c", "isotope": "105Pd", "quadrupole_coupling_size_MHz": 181, "highest_NQR_line_MHz": 54.3}, "Pd2": {"Vzz_1e21_V_per_m2": -7.31, "asymmetry": 0.0, "Vzz_axis": "along c", "isotope": "105Pd", "quadrupole_coupling_size_MHz": 117, "highest_NQR_line_MHz": 35.0}, "Pd3": {"Vzz_1e21_V_per_m2": -8.76, "asymmetry": 0.04, "Vzz_axis": "at right angles to c", "isotope": "105Pd", "quadrupole_coupling_size_MHz": 140, "highest_NQR_line_MHz": 41.9}, "Sn": {"Vzz_1e21_V_per_m2": -2.16, "asymmetry": 0.0}}}, "ground_state": {"method": "r²SCAN", "program": "our DFT code", "energy_above_hull_meV_per_atom": 4, "magnetic_order": "none"}, "notes_on_the_results": {"notes": ["By Löwdin's projections, Pd1's d orbitals hold 9.36 electrons, and dxy + dx²−y² − (dxz + dyz)/2 − dz² is −0.02, with z along the axis of Vzz; Pd2's d orbitals hold 9.39 electrons, and dxy + dx²−y² − (dxz + dyz)/2 − dz² is −0.05, with z along the axis of Vzz; Pd3's d orbitals hold 9.38 electrons, and dxy + dx²−y² − (dxz + dyz)/2 − dz² is −0.03, with z along the axis of Vzz. These counts move charge from anions to cations, so they compare only between sites with like neighbours, and to about 0.03 electron. A positive imbalance makes Vzz more positive, but uneven p orbitals, which aren't counted, often outweigh it.", "The gradient at Pd1, Pd2 and Pd3 is what is left of large parts that cancel. In our repeats of gradients over 0.3 × 10²¹ V/m² that passed our other checks, our DFT code's and VASP's sizes differed by over a quarter at 3 of 36 sites of Pd and 12 of 55 of Pt.", "At Y and Sn, a coarser mesh of k-points may change the gradient by up to a quarter, or by 0.04 × 10²¹ V/m² where it is small."]}, "run_times": {"this_property": ["Our DFT code, r²SCAN single point with electric field gradients (8 atoms, 2,744 k-points): 14 s on 16 vCPUs (AMD EPYC).", "Our DFT code, r²SCAN single point with electric field gradients (8 atoms, 1,440 k-points): 29 s on 4 vCPUs (AMD EPYC).", "Our DFT code, r²SCAN single point (8 atoms, 648 k-points): 24 s on 4 vCPUs (AMD EPYC).", "Together these used 7.3 vCPU-minutes."]}}